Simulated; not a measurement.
{"formula": "Fe0.5Mo0.5", "space_group": "Im-3m", "property": "random alloy", "of": {"alloy": "Fe1-xMox", "x": 0.5}, "method": {"name": "r²SCAN on a special quasirandom cell of 60 atoms, at 0 K and without the entropy of mixing", "program": "The DFT code, and icet 4.0 for the arrangement", "known_error": "In our tests on eight alloys of two metals, the mixing energy missed the measured or fitted one by 17 meV per atom on average, and by 48 in Cu–Au; but only one of those (Fe–V) had Cr, Fe or Co, and in other tests the formation energies of several compounds of these metals were 100 to 200 meV per atom off."}, "notes": ["The cell's spins were started in the ferromagnetic order that was found for Fe. No other start was tried, so a lower state may exist, and a real alloy's spins may be disordered. The mixing energy is taken from each end member's own lowest state, which for Mo has no moments.", "In our tests on metals, r²SCAN made strong magnets' moments 14% too large on average, and gave moments to many that have no magnetic order, which can also shift a mixing energy.", "The distances are means over each shared site's 8 nearest atoms.", "r²SCAN puts the magnetic metals Cr, Fe and Co too low in energy beside many of their compounds, so one that has been made can seem unstable, most of all where that element is among its competing phases. In our tests, the formation energies of CoSb, Co₂P, Zr₂Co, HfCo₂, FeGe, FeSi and Cr₃Si lay about 0.1 to 0.2 eV per atom above measured ones, but those of Pt's alloys with Cr or Fe (CrPt₃, FePt, FePt₃ and Fe₃Pt) lay about as far below."], "values": {"mixing_energy_meV_per_atom": 152.2, "interaction_parameter_eV_per_shared_site": 0.609, "formation_energy_eV_per_atom": 0.152, "net_spin_moment_μB_per_atom": 1.19, "mean_sizes_of_spin_moments_in_atomic_spheres_μB": {"Fe": 2.68, "Mo": 0.13}, "density_g_per_cm3": 9.14, "volume_Å3_per_atom": 13.78, "volume_above_vegards_law_percent": 1.2, "mean_nearest_neighbour_distances_Å": {"Fe–Fe": 2.57, "Fe–Mo": 2.63, "Mo–Mo": 2.64}}, "structure": {"cell": {"a": 3.021}, "sites": [[{"Fe": 0.5, "Mo": 0.5}, "2a", 0, 0, 0]], "relaxed_in": "r²SCAN", "starting_structure": "one between the relaxed Fe and Mo, both begun in the structure of Fe, which is a measured one from the Crystallography Open Database"}, "ground_state": {"method": "r²SCAN", "program": "dft", "energy_above_hull_meV_per_atom": 152}, "notes_on_the_results": {"notes": ["The mixing energy takes the end members on their usual meshes, and would be 153.0 meV per atom with them on the cell's own k-points. In our tests on small cells of metals, the k-points left errors of up to 4 meV per atom in the mixing energy.", "Of its spins, 7 of the 7 on Mo ended against the net moment, and none had turned over.", "The structure is the supercell's average, in Fe's symmetry, and the atoms lie up to 0.10 Å from its sites. A learned potential took the relaxation's first steps, and DFT finished it.", "The formation energy is relative to ferromagnetic bcc Fe and bcc Mo.", "Another structure of this formula, one built by analogy with a form of MoCo, in space group R-3m, lies 10 meV per atom below the crystal. That structure has a formation energy of 0.144 eV per atom and 13.5 Å³ per atom, and is listed with 26 atoms in its primitive cell. On its own mesh of k-points, that structure's gap is zero in r²SCAN."]}, "run_times": {"this_property": ["r²SCAN single point, 17 runs: from 1 s (1 atom, 10×10×10 k-mesh, spin-polarised) to 57 s (1 atom, 7,500 k-points, spin-polarised) on 4 vCPUs, summing to 2.1 min.", "r²SCAN single point (60 atoms, 5×5×5 k-mesh, spin-polarised): 30 min on 32 vCPUs (AMD EPYC).", "r²SCAN relaxation, 5 runs (1 atom): from 4 s (13×13×13 k-mesh, 5 steps) to 24 s (16,384 k-points, spin-polarised, 4 steps) on 4 vCPUs (Intel Xeon), summing to 62 s.", "r²SCAN relaxation, 6 runs (spin-polarised): from 34 s (2 atoms, 3,872 k-points, 14 steps) to 2.8 h (60 atoms, 60 k-points, 7 steps) on 16 vCPUs, summing to 2.9 h.", "r²SCAN single point with band energies, 2 runs (1 atom): 2 s (14×14×14 k-mesh, bands at 413 k-points) and 9 s (16,384 k-points, bands at 514 k-points, spin-polarised) on 4 vCPUs (Intel Xeon).", "The learned potential PET-MAD, first guess at the structure, which DFT may not use (1 atom): 14 s on 4 vCPUs (Intel Xeon).", "The learned potential PET-OMat, relaxations of the shaken end members, with the choice of their supercell (60 atoms): 28 s on 4 vCPUs (Intel Xeon).", "icet and the learned potential PET-OMat, search for a special quasirandom structure, and its relaxation to start DFT from (60 atoms): 24 s on 4 vCPUs (Intel Xeon).", "Together these used 63 vCPU-hours.", "Its runs, timed or not, include those on its pure end members."]}}